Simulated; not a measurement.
{"formula": "Rb8Pt3O8", "space_group": "C2/m", "property": "Bader charges", "method": {"name": "r²SCAN+rVV10, with Bader's analysis of the density", "program": "our DFT code", "known_error": "In our tests on over 100 crystals, our DFT code's and VASP's mean charges of an element differed by 0.01 e in the median, and by about 0.3 e at most, in perchlorates, where our DFT code's match a calculation with all the electrons."}, "notes": ["Sites are numbered by element in the order of the structure's list, and are given only where an element's atoms differ by 0.05 e or more.", "A Bader charge is not an oxidation state: in a salt it's usually smaller, and in an alloy it also counts how the atoms share the space.", "Our own script averages the atoms' charges, and gives any maximum of the density on a bond between two like atoms of a non-metal or metalloid to those atoms.", "The values leave out spin–orbit coupling.", "The remaining notes are on the crystal's structure and ground state.", "The ground state's band edges weren't searched for again with spin–orbit coupling, so its gap with that may be too wide. The ground state's two gaps alone don't show whether spin–orbit coupling has inverted the bands.", "Without a U, the gap in r²SCAN+rVV10 of a compound with moments on an open d shell can be several times too narrow.", "With spin–orbit coupling a gap in r²SCAN+rVV10 is usually too narrow, unless the bands are inverted, so it needn't be nearer the real one than the gap without.", "The magnetic orders were compared without spin–orbit coupling, which is strong on Pt, and can change which is lowest.", "r²SCAN+rVV10 can choose the wrong magnetic order, or give one to a crystal that really has none."], "structure": {"cell": {"a": 19.984, "b": 5.709, "c": 8.04, "beta": 104.36}, "sites": [["Rb", "4i", 0.1067, 0, 0.4541], ["Rb", "4i", 0.1706, 0, 0.9556], ["Rb", "4i", 0.3005, 0, 0.729], ["Rb", "4i", 0.4764, 0, 0.251], ["Pt", "2a", 0, 0, 0], ["Pt", "4i", 0.317, 0, 0.3192], ["O", "4i", 0.023, 0, 0.7921], ["O", "4i", 0.2201, 0, 0.3052], ["O", "4i", 0.3138, 0, 0.0811], ["O", "4i", 0.3963, 0, 0.5073]], "relaxed_in": "r²SCAN+rVV10", "starting_structure": "a calculated one from the Alexandria database"}, "values": {"mean_charges_e": {"Rb": 0.83, "Pt": 0.61, "O": -1.06}, "charges_of_unlike_sites_e": {"Pt1": 0.32, "Pt2": 0.76, "O1": -1.01, "O2": -1.06, "O3": -1.04, "O4": -1.13}, "mean_basin_volumes_Å3": {"Rb": 26.8, "Pt": 29.0, "O": 17.4}}, "ground_state": {"method": "r²SCAN+rVV10", "program": "our DFT code", "energy_above_hull_meV_per_atom": 79, "magnetic_order": "antiferromagnetic"}, "run_times": {"this_property": ["Our DFT code, r²SCAN+rVV10 single point with Bader charges (38 atoms, 60 k-points, spin-polarised): 3.1 min on 16 vCPUs (Intel Xeon)."]}}